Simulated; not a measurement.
{"formula": "Pt3Sn", "space_group": "P6_3/mmc", "property": "electric field gradients and quadrupole couplings", "method": {"name": "r²SCAN", "program": "dft", "known_error": "These runs use's own PAW data, which differ from the ground state's."}, "notes": ["The gradients are for atoms at rest. Vzz is the tensor's principal value of largest size.", "Spin–orbit coupling is left out, which can move the gradients at and beside Pt and Sn. In our tests it moved some heavy elements' by next to nothing, and Bi's in Bi₂Se₃ by over half.", "We haven't compared a gradient at Pt with measurement, so the known error doesn't cover it."], "caution": "Some of these results are doubtful; see the notes after them.", "values": {"sites": {"Pt": {"Vzz_1e21_V_per_m2": -6.91, "asymmetry": 0.8, "Vzz_axis": "at right angles to c"}, "Sn": {"Vzz_1e21_V_per_m2": -4.55, "asymmetry": 0.0}}}, "structure": {"cell": {"a": 5.714, "c": 4.625}, "sites": [["Pt", "6h", 0.8342, 0.6684, 0.25], ["Sn", "2c", "1/3", "2/3", 0.25]], "relaxed_in": "r²SCAN", "starting_structure": "a calculated one from the Alexandria database"}, "ground_state": {"method": "r²SCAN", "program": "dft", "energy_above_hull_meV_per_atom": 84, "magnetic_order": "none"}, "notes_on_the_results": {"notes": ["By Löwdin's projections in the DFT code, Pt's d orbitals hold 9.09 electrons, and dxy + dx²−y² − (dxz + dyz)/2 − dz² is +0.01, with z along the axis of Vzz. These counts move charge from anions to cations, so they compare only between sites with like neighbours, and to about 0.03 electron. A positive imbalance makes Vzz more positive, but uneven p orbitals, which aren't counted, often outweigh it.", "The gradient at Pt is what is left of large parts that cancel.", "At Sn, a coarser mesh of k-points may change the gradient by up to a quarter, or by 0.04 × 10²¹ V/m² where it is small.", "Where the asymmetry is near 1, Vzz's sign and axis say little.", "The remaining notes are on the crystal's structure and ground state.", "The crystal lies 84 meV per atom above another structure of this formula, a measured one (COD 1523555) in space group Pm-3m."]}, "run_times": {"this_property": ["r²SCAN single point with electric field gradients (8 atoms, 3,528 k-points): 84 s on 4 vCPUs (Intel Xeon).", "r²SCAN single point with electric field gradients on a coarser k-mesh as a check (8 atoms, 1,694 k-points): 33 s on 4 vCPUs (Intel Xeon).", "r²SCAN single point (8 atoms, 891 k-points): 31 s on 4 vCPUs (Intel Xeon).", "Together these used 9.9 vCPU-minutes."]}}